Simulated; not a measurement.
{"formula": "Y4PtAuSe2", "space_group": "P2/m", "property": "electric field gradients and quadrupole couplings", "method": {"name": "r²SCAN+rVV10", "program": "dft", "known_error": "In our tests on 74 crystals, 83 quadrupole couplings of various elements lay typically 10% from the measured ones, and within 25% four times in five, though small ones can be far off."}, "notes": ["The gradients are for atoms at rest. Vzz is the tensor's principal value of largest size. A coupling is the size of eQVzz/h, for the isotope's tabulated quadrupole moment Q (Stone, IAEA, INDC(NDS)-0833, 2021). A site's number counts its element's sites in the structure's order. The gradients are calculated with harder PAW data than usual, which can change the gradients at elements other than Au by about a tenth.", "Spin–orbit coupling is left out, which can move the gradients at and beside Pt and Au. In our tests it moved some heavy elements' by next to nothing, and Bi's in Bi₂Se₃ by over half."], "caution": "Some of these results are doubtful; see the notes after them.", "structure": {"cell": {"a": 6.906, "b": 3.988, "c": 7.471, "beta": 107.87}, "sites": [["Y", "2m", 0.246, 0, 0.7566], ["Y", "2n", 0.24, 0.5, 0.2372], ["Pt", "1a", 0, 0, 0], ["Au", "1e", 0.5, 0.5, 0], ["Se", "1f", 0, 0.5, 0.5], ["Se", "1g", 0.5, 0, 0.5]], "relaxed_in": "r²SCAN+rVV10", "starting_structure": "a calculated one from the Alexandria database"}, "values": {"sites": {"Y1": {"Vzz_1e21_V_per_m2": -1.81, "asymmetry": 0.2}, "Y2": {"Vzz_1e21_V_per_m2": -1.89, "asymmetry": 0.1}, "Se1": {"Vzz_1e21_V_per_m2": -0.9, "asymmetry": 0.06}, "Se2": {"Vzz_1e21_V_per_m2": -0.72, "asymmetry": 0.86}}}, "ground_state": {"method": "r²SCAN+rVV10", "program": "dft", "energy_above_hull_meV_per_atom": 76, "magnetic_order": "none"}, "notes_on_the_results": {"notes": ["In 10²¹ V/m², Vzz comes out as −13.1 (asymmetry 0.06) at Pt. That isn't given as a value, since it's what is left of large parts that cancel, on which our codes have disagreed.", "By Löwdin's projections, Au's d orbitals hold 9.56 electrons, and dxy + dx²−y² − (dxz + dyz)/2 − dz² is +0.01, with z along the axis of Vzz. These counts move charge from anions to cations, so they compare only between sites with like neighbours, and to about 0.03 electron. A positive imbalance makes Vzz more positive, but uneven p orbitals, which aren't counted, often outweigh it.", "At Y1, Y2, Se1 and Se2, a coarser mesh of k-points may change the gradient by up to a quarter, or by 0.04 × 10²¹ V/m² where it is small.", "Where the asymmetry is near 1, Vzz's sign and axis say little."]}, "run_times": {"this_property": ["r²SCAN+rVV10 single point with electric field gradients, 2 runs (8 atoms, 800 eV cutoff): 52 s (972 k-points) and 68 s (1,980 k-points) on 16 vCPUs (AMD EPYC).", "r²SCAN+rVV10 single point (8 atoms, 480 k-points): 20 s on 16 vCPUs (AMD EPYC).", "Together these used 37 vCPU-minutes."]}}